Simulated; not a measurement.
{"formula": "BaPdF4", "space_group": "I4/mcm", "property": "large polarons", "method": {"name": "r²SCAN, by Fröhlich's model and Feynman's solution of it, from the band masses, the Born charges and the vibrations at Γ", "program": "dft", "known_error": "In our tests on six simple semiconductors and halides, the electrons' coupling lay within 20% of the value that follows from measurements in five (listed by Devreese, arXiv:cond-mat/0004497) and was half of it in CuCl (whose measured phonon we took from memory), and holes, edges of d or f bands and compounds of Pb, Bi or Po weren't tested."}, "notes": ["Masses are in electron masses, at the polar phonons' energy from each band edge, and α is the Fröhlich coupling. The model leaves out short-range forces, which can trap a carrier whatever its α.", "Here k is in the reciprocal vectors of the cell that is given.", "The remaining notes are on the crystal's structure and ground state.", "In our tests on compounds of Rh, Ir, Pd, Pt or Au with oxygen or a halogen, the gap in r²SCAN was typically 30 to 50% narrower than HSE06's, which may itself be too wide."], "structure": {"cell": {"a": 6.181, "c": 10.881}, "sites": [["Ba", "4a", 0, 0, 0.25], ["Pd", "4d", 0, 0.5, 0], ["F", "16l", 0.1611, 0.6611, 0.128]], "relaxed_in": "r²SCAN", "starting_structure": "a calculated one from the Materials Project"}, "values": {"electron_frohlich_coupling": 6.63, "electron_polaron_binding_meV": null, "electron_polaron_mass_m_e": null, "hole_frohlich_coupling": null, "hole_polaron_binding_meV": null, "hole_polaron_mass_m_e": null, "mean_longitudinal_polar_phonon_meV": 33}, "ground_state": {"method": "r²SCAN", "program": "dft", "energy_above_hull_meV_per_atom": 0, "magnetic_order": "none"}, "notes_on_the_results": {"notes": ["ε∞ is 2.62 and ε₀ is 6.25, and 1/ε∞ − 1/ε₀, as a mean over directions, is 0.222. The longitudinal polar modes that screen most lie between 17 and 68 meV. One mean stands for them only roughly.", "Electrons, at the zone-boundary point k = (0.5, 0.5, 0): the conductivity mass is 1.9, and α uses ⟨√m⟩² = 2.0. Summed over the polar modes, α is 6.63, and with a mean phonon of 33 meV the length √(ħ/2mω) is 7.6 Å. The polaron is bound by 251 meV, and its mass is 25. The polaron's binding and mass count as no value, since so strongly coupled a carrier may well trap itself and hop, which a large polaron's model doesn't describe.", "Holes, at the zone-boundary point k = (0.5, 0.5, 0): the conductivity mass is 5.9, and α uses ⟨√m⟩² = 6.3. Summed over the polar modes, α is 11.76, and with a mean phonon of 33 meV the length √(ħ/2mω) is 4.2 Å. The polaron is bound by 587 meV, and its mass is 1800. The polaron's binding and mass are unsure, since so strongly coupled a carrier may well trap itself and hop, which a large polaron's model doesn't describe. None of these numbers for the holes counts as a value, since in r²SCAN another valley at the zone-boundary point k = (0, 0, 1), or a flat stretch of the band, lies within 0.05 eV of their edge, and the model leaves that out."]}, "run_times": {"this_property": ["r²SCAN DFPT Γ-point phonons, permittivity and Born charges with their ground state (12 atoms, 75 k-points, 75-point k-mesh for the density and further k-points of its own for the field's response): 20 s on 16 vCPUs (AMD EPYC).", "r²SCAN single point with band energies, 3 runs (12 atoms, 75 k-points): from 7 s (bands at 9 k-points) to 12 s (bands at 42 k-points) on 4 vCPUs (AMD EPYC), summing to 27 s.", "Together these used 7.1 vCPU-minutes."]}}